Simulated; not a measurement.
{"formula": "Sr4BiSbO", "space_group": "I4mm", "property": "band gap", "method": {"name": "HSE06, without phonons or spin–orbit coupling, but for the values that name the coupling", "program": "dft", "known_error": "In our tests on 56 compounds of Tl, Pb or Bi, HSE06 without spin–orbit coupling missed the measured gap by 0.5 eV on average, and was usually too wide."}, "notes": ["The change that spin–orbit coupling makes to the gap is from HSE06 made self-consistent with it.", "In our tests on 16 gaps under 4 eV, HSE06 with the coupling was 0.2 eV narrower than measured on average, and it can be 1 eV narrower in an ionic crystal.", "Coordinates of k are in the reciprocal axes of the conventional cell."], "values": {"band_gap_eV": 1.52, "gap_type": "indirect", "valence_top_at": "Γ", "conduction_bottom_at": "zone-boundary point k = (0, 0, 1)", "least_direct_gap_eV": 1.65, "least_direct_gap_at": "zone-boundary point k = (0, 0, 1)", "band_gap_with_spin_orbit_eV": 1.11, "least_direct_gap_with_spin_orbit_eV": 1.23}, "structure": {"cell": {"a": 4.967, "c": 17.503}, "sites": [["Sr", "2a", 0, 0, 0], ["Sr", "2a", 0, 0, 0.3391], ["Sr", "4b", 0, 0.5, 0.1612], ["Bi", "2a", 0, 0, 0.8021], ["Sb", "2a", 0, 0, 0.5263], ["O", "2a", 0, 0, 0.1493]], "relaxed_in": "r²SCAN+rVV10", "starting_structure": "a calculated one, made by putting other elements into a structure from the Materials Project or the Crystallography Open Database and relaxing it with the learned potential PET-OMat"}, "ground_state": {"method": "r²SCAN+rVV10", "program": "dft", "energy_above_hull_meV_per_atom": 0, "band_gap_eV": 1.3, "band_gap_with_spin_orbit_eV": 0.93, "magnetic_order": "none"}, "run_times": {"this_property": ["HSE06 single point (7 atoms, 64 k-points): 12 s on 16 vCPUs (AMD EPYC).", "HSE06 single point with band energies (7 atoms, 25 k-points, bands at 1 k-point): 12 s on 16 vCPUs (AMD EPYC).", "HSE06+SOC single point with band energies (7 atoms, 25 k-points, bands at 1 k-point): 84 s on 16 vCPUs (AMD EPYC).", "Together these used 29 vCPU-minutes."]}}